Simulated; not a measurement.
{"formula": "LiPuBr6", "space_group": "C2/m", "property": "effective masses", "method": {"name": "r²SCAN+rVV10 without spin–orbit coupling or phonons, as the bare bands' conductivity masses, averaged over each edge's carriers at 300 K", "program": "The DFT code and BoltzTraP2 26.3.1"}, "notes": ["A carrier's mass is the harmonic mean over directions.", "The distance to the next band is the least at one k-point, among the states within 0.1 eV of the edge.", "The masses are averaged over magnetic domains.", "The moments are held in their order, which a real crystal may have lost at 300 K. Another order, even of nearly the same energy, can halve or double a heavy mass.", "Values are capped at 50 mₑ. A heavier mass is only rough, and the interpolation's noise can make it far too light.", "In reality an actinide's 5f bands are much changed by spin–orbit coupling and by correlation, which are left out, so the figures for any edge that is made of them are only a rough guide.", "The remaining notes are on the crystal's structure and ground state.", "A partly filled 5f shell has several states in r²SCAN, and a calculation can end in one that is up to 0.1 eV per atom above the lowest, with another gap and another ranking of the magnetic orders.", "r²SCAN puts the filled 5f levels of plutonium too high and the empty ones too low, so the real gap may be much wider than r²SCAN's, as it was by 1.5 to 2 eV in our tests of three dioxides.", "r²SCAN+rVV10 can choose the wrong magnetic order, or give one to a crystal that really has none."], "caution": "Some of these results are doubtful; see the notes after them.", "structure": {"cell": {"a": 6.747, "b": 11.501, "c": 6.71, "beta": 110.48}, "sites": [["Li", "2a", 0, 0, 0], ["Pu", "2d", 0, 0.5, 0.5], ["Br", "4i", 0.2577, 0, 0.7381], ["Br", "8j", 0.2501, 0.1624, 0.2453]], "relaxed_in": "r²SCAN+rVV10", "starting_structure": "a calculated one from the Alexandria database"}, "values": {"electron_mass_mₑ": "over 50", "electron_masses_by_direction_mₑ": {"at 4° from c": 46, "along b": "over 50", "at 4° from the normal to the bc plane": "over 50"}, "electron_mass_within_layers_mₑ": "over 50", "electron_density_of_states_mass_mₑ": 25, "effective_density_of_conduction_states_at_300_K_per_cm3": 3e+21, "distance_to_the_next_conduction_band_of_its_spin_eV": 0.01, "hole_mass_mₑ": 3.5, "hole_masses_by_direction_mₑ": {"at 8° from [10−1]": 1.8, "along b": 5.7, "at 8° from [101]": 8.1}, "hole_mass_within_layers_mₑ": 2.9, "hole_density_of_states_mass_mₑ": 5.2, "effective_density_of_valence_states_at_300_K_per_cm3": 3e+20, "distance_to_the_next_valence_band_of_its_spin_eV": 0.01}, "ground_state": {"method": "r²SCAN+rVV10", "program": "dft", "energy_above_hull_meV_per_atom": 84, "magnetic_order": "antiferromagnetic"}, "notes_on_the_results": {"notes": ["Electrons: 46.0 mₑ at 4° from c, 160 along b and 450 at 4° from the normal to the bc plane, with a harmonic mean of 99. Within the layers the mass runs from 46.0 mₑ at 4° from c to 450 at 4° from the normal to the bc plane, with a harmonic mean of 84, or 47.9 with the heavier counted as 50. Their density-of-states mass, with all bands and valleys, is 24.5 mₑ. At the edge's own wavevector, the next band of its spin lies 0.16 eV higher. Among the states within 0.1 eV of the edge, that vertical distance falls to about 0.01 eV.", "The gap of these bands, 0.74 eV, is well under HSE06's, 1.32, so their edges may be other states than the real ones, or have other shapes.", "The magnetic cell is twice as large as the crystal's primitive cell. That folds the bands, so the next band can be the same one, brought from another wavevector.", "The remaining notes are on the crystal's structure and ground state.", "The ground state's moments on plutonium are the spins alone, without the orbital moments that spin–orbit coupling brings. The real moments on plutonium, and their order, may be quite different, or they may vanish."], "on_the_method": {"known_error": "We have no test on magnets or on bands as narrow as its electrons' and holes', whose masses depend strongly on the functional, and whose real carriers often hop as small polarons."}}, "run_times": {"this_property": ["r²SCAN+rVV10 single point with band energies, 6 runs (16 atoms, 96 k-points, spin-polarised): from 87 s (bands at 55 k-points) to 3.7 min (bands at 289 k-points) on 16 vCPUs, summing to 16 min.", "BoltzTraP2, band interpolation and Boltzmann transport (16 atoms, 24 bands, 571 irreducible k-points): 11 s on 4 vCPUs (AMD EPYC).", "Together these used 4.2 vCPU-hours."]}}